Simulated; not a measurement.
{"kind": "the pinning of a ferroelectric domain wall by a point defect", "material": "Hf₀.₅Zr₀.₅O₂ (ordered, in planes that alternate along c)", "phase": "the polar orthorhombic phase (Pca2₁), with its long axis a, its polar and spacer layers of oxygen stacked along b, and its polar axis c. Its non-polar parent is taken as the cubic fluorite", "condition": "on its own relaxed lattice", "wall": "180° wall on (110), with the tetragonal pattern reversed and the polar layers in register", "domains": "B is A under the operation (a,b,−c) about a cation's site of the cubic fluorite. The tetragonal pattern is the oxygen columns' alternating shift along a.", "route": "As the wall moves, the threefold oxygens pass through the cations' plane, into the next tetrahedron along c.", "defect": "a vacancy of O, with a charge of +2", "site": "at (0.25, 0.25, 0.25) of the non-polar parent's cell. The oxygen's site has 4 cation neighbours in A and 4 in B", "method": "Plane-wave PAW DFT at 0 K, with no applied field and no zero-point energy, in our DFT code, whose builds are named with the runs below. The main method is r²SCAN+rVV10, on whose forces the structures were relaxed. The periodic cell has 216 sites and two walls, and is 33 Å long. Its vectors are held at the clean cell's, midway through a step. The defect repeats every 8.9 Å along the wall, one to 74 Å², and every energy is for that area. A uniform background balances its charge, with no correction. Its images make a charged sheet, whose field can attract a wall that is more polarisable than a domain. One wall was put at 4 places, 3.6 Å apart. At each, the defect began on its own site, wherever the switching had carried that, and its diffusion wasn't searched. Deep in a domain the defect lies 10.0 Å or more from either wall. Each time DFT relaxed it, the learned potential PET-MAD then relaxed 11 shaken copies, and DFT tried the lowest other forms that it found, and those from the wall's other places, if any. PET-MAD also relaxed up to 18 starts each time with one nearby oxygen moved by about 1 Å. DFT tried up to three low forms from those, and any like forms from the other places, short of a hop, which lowered none of the structures. A wall's stated distance leaves out any slide or lean of under a fifth of a step. At its lowest place, the host's moves and any empty site count from a clean cell whose wall lies only about there, which can shift them by 0.1 Å or more. A climbing elastic band joins each place to the next. It began on the clean wall's path, and on another too where PET-MAD found a lower one from other orders of the moving rows. Those bands passed a lower form, which was relaxed as a further place, without shaken copies. Its band was split there, and the parts were relaxed again. The values in r²SCAN, PBEsol, LDA and HSE06 are single points on the main method's structures, stretched to each one's own lattice, which tend to agree better than separate relaxations would. Our DFT code's energies are on a shifted 2×2×1 k-mesh, at a cutoff of 540 eV (510 in HSE06). Its search for lower electronic states was on for each of those points, which were closed shells, without spin.", "numerical_checks": "For 55 cases in AlN, GaN and ZnO, a cell of 1.5 or 2 times the area, with longer columns, changed 54 bindings by 0.012 eV on average (7% of their mean size, and 0.15 eV at most, though some under 0.04 eV rose by half or more), and one by 0.22 eV, or 46% (GaN's N vacancy with a charge of +3, which took another form in the wider cell). But the barrier through the defect, less the clean wall's, fell in 46 of the 47 that have one, on average by about 100% of its mean size, and in nine enough to change its sign. For three defects in PbTiO₃, at 2.25 times the area, those two changes were 27% and 87%. For six at HfO₂'s Pbca wall, at twice the area, they were 7% and 104%, and for a charged vacancy the second changed sign. At another of HfO₂'s (010) walls three bindings fell by 8 to 38%, most for a charged vacancy that had held the wall partway through a step. So barriers, and such bindings, hold only for the cell that is named. Other walls of fluorites, and the niobates, hadn't been compared so. In 16 cases VASP's bindings on the same structures differed by 4% on average. Three times as many shaken copies changed none of 15 defects in AlN, HfO₂ and PbTiO₃ by over 1 meV, but shakes can miss a lower form altogether. Only fluorites can have had such starts, and the method says if they did. ", "series": ["The 180° wall on (110), with the tetragonal pattern reversed and the polar layers in register, moving so that the threefold oxygens pass through the cations' plane, into the next tetrahedron along c, in Hf₀.₅Zr₀.₅O₂ (ordered, in planes that alternate along c), on its own relaxed lattice, with a defect at (0.25, 0.25, 0.25) of the non-polar parent's cell, in a supercell of 216 sites, changing the defect", "The 180° wall on (110), with the tetragonal pattern reversed and the polar layers in register, moving so that the threefold oxygens pass through the cations' plane, into the next tetrahedron along c, with a vacancy of O, with a charge of +2, at (0.25, 0.25, 0.25) of the non-polar parent's cell, in a supercell of 216 sites, changing the crystal"], "lab_check": "No measured wall energy, barrier or binding energy was found for HfO₂ or ZrO₂, so these values are unchecked. Of the first twelve 180° walls calculated in Hf₀.₅Zr₀.₅O₂, the main method's lowest is the one that is locally Pbca, which is the one that has been imaged (PMC8814215). That is a weak test, since earlier calculations agree. A preprint's line scans find more La at two of HfO₂'s walls than in the domains (arXiv:2603.15041), and our mark, set beforehand, was that La paired with a vacancy binds by over 0.05 eV at more than half of the walls. It does so at four of the six that were calculated, one of them by only 0.07 eV, and the other two give no binding, since the vacancy hops. That too is weak, as it tests only a sign, and our rule for telling a hop was settled after those runs.", "doubts": ["Some of these results are doubtful; see the notes after them."], "frame": "The wall lies in the xy plane, with the domain A above it and B below, and a step moves it upwards, so that B grows. From the non-polar parent, A's cations are shifted against its anions towards +x, and B's towards −x, and at a 90° wall both towards +z as well. A row is a line of atoms along x.", "meanings": "The binding energy is how far the lowest of the wall's places lies below the defect deep in the domain that it prefers. It's about zero or negative for a defect that repels the wall. It's counted from the named site, and another may be far lower even in a domain. The highest climb is the largest rise from any place to a later one as the wall passes, where steps beyond those calculated are taken to have the clean barrier.", "binding_energy_eV": {"r²SCAN+rVV10": 0.016, "r²SCAN": 0.051, "PBEsol": 0.012, "LDA": -0.029, "HSE06": 0.094}, "energy_deep_in_B_less_that_deep_in_A_eV": {"r²SCAN+rVV10": -0.163, "r²SCAN": -0.169, "PBEsol": -0.148, "LDA": -0.156, "HSE06": -0.142}, "clean_wall's_barrier_eV": {"r²SCAN+rVV10": 0.245, "r²SCAN": 0.262, "PBEsol": 0.256, "LDA": 0.257, "HSE06": 0.283}, "barrier_of_the_step_through_the_defect_upwards_and_downwards_eV": {"r²SCAN+rVV10": [0.507, 0.523], "r²SCAN": [0.518, 0.537], "PBEsol": [0.498, 0.513], "LDA": [0.523, 0.536], "HSE06": [0.54, 0.592]}, "highest_climb_to_pass_the_defect_upwards_and_downwards_eV": {"r²SCAN+rVV10": [0.507, 0.523], "r²SCAN": [0.518, 0.537], "PBEsol": [0.498, 0.513], "LDA": [0.523, 0.566], "HSE06": [0.54, 0.592]}, "agreement": "The methods disagree on the sign of the defect's binding energy to the wall, and span 131% of the largest value. The methods agree on the sign of the barrier of the step through the defect, as the mean of its two directions, less the clean wall's, and span 12% of the largest value. The methods agree on the sign of the highest climb to pass the defect, in the harder direction, less the clean wall's barrier, and span 17% of the largest value.", "as_the_wall_passes": {"states": ["defect deep in A", "wall 4.6 Å below the defect", "top of band 1", "wall 2.7 Å below the defect", "top of band 2", "wall 0.9 Å below the defect", "top of band 3", "wall 2.7 Å above the defect", "top of band 4", "wall 6.3 Å above the defect", "defect deep in B"], "energies_eV": {"r²SCAN+rVV10": [0.0, 0.012, 0.156, -0.061, 0.21, -0.163, 0.344, -0.179, 0.093, -0.144, -0.163], "r²SCAN": [0.0, 0.001, 0.164, -0.098, 0.229, -0.201, 0.317, -0.22, 0.101, -0.156, -0.169], "PBEsol": [0.0, 0.036, 0.189, -0.062, 0.222, -0.145, 0.353, -0.16, 0.122, -0.129, -0.148], "LDA": [0.0, 0.068, 0.214, -0.032, 0.215, -0.113, 0.41, -0.126, 0.122, -0.127, -0.156], "HSE06": [0.0, 0.027, 0.218, -0.089, 0.318, -0.184, 0.356, -0.236, 0.153, -0.128, -0.142]}}, "in_r²SCAN+rVV10": {"clean_wall_energy_mJ_per_m2": 163, "single_domain": {"lattice_Å": {"a": 5.251, "b": 5.039, "c": 5.063}, "change_of_polarisation_as_the_wall_passes_by_Berry_phases_µC_per_cm2": 134.4}, "deep_in_A": {"a vacancy of O": {"distances_of_the_nearest_counter_ions_from_the_empty_site_Å": [2.29, 2.33, 2.45, 2.56]}, "furthest_move_of_a_host_atom": "Hf, by 0.43 Å"}, "deep_in_B": {"a vacancy of O": {"distances_of_the_nearest_counter_ions_from_the_empty_site_Å": [2.26, 2.33, 2.43, 2.64]}, "furthest_move_of_a_host_atom": "Zr, by 0.48 Å"}, "at_the_lowest_of_the_wall's_places": {"a vacancy of O": {"distances_of_the_nearest_counter_ions_from_the_empty_site_Å": [2.34, 2.37, 2.44, 2.59]}, "furthest_move_of_a_host_atom": "Zr, by 0.37 Å"}}, "from_the_last_filled_level_to_the_first_empty_one_on_the_k-mesh_deep_in_A_deep_in_B_and_at_the_lowest_place_eV": {"about": "The charged sheet bends the bands across this cell, which can narrow these by 1 eV or more, and in a squat cell its images can widen them. So they're neither the crystal's gap nor a lone defect's level.", "r²SCAN+rVV10": [3.54, 3.67, 3.65], "HSE06": [4.56, 4.7, 4.67], "with_the_walls_and_no_defect": {"r²SCAN+rVV10": 4.6, "HSE06": 5.71}}, "structure_in_r²SCAN+rVV10": {"about": "The atoms within 3.9 Å of the defect at the lowest of the wall's places, in Å from it.", "atoms": ["O 0.001 1.929 1.138", "O -2.267 -0.036 -0.178", "Hf -1.482 0.435 1.763", "Hf -1.214 0.225 -2.026", "O 0.062 -1.446 -1.890", "O 2.426 0.026 -0.196", "Zr 1.508 -1.871 -0.422", "O 0.618 1.210 -2.062", "Zr 1.525 2.065 -0.335", "O 0.696 -2.178 1.372", "O 1.736 0.132 2.540", "O -1.920 2.121 -1.431", "O -1.620 -1.472 2.341", "O -1.922 -2.880 -0.091", "O -2.515 2.250 1.477", "O -2.435 -1.611 -2.285", "O -0.666 1.024 3.505", "O 2.588 2.226 1.492", "O 2.638 -1.694 -2.289"]}, "notes_on_the_results": {"doubts": ["The clean barrier in this cell is 20% above that of the same wall in its narrowest cell, for equal areas.", "Band 4 has more humps than its images resolve, so a lower form or path may have been missed."]}, "run_times": ["r²SCAN+rVV10 relaxation of the unit cell in our DFT code, with starts or steps proposed by the learned potential PET-MAD, and its Berry phases (12 atoms): 55 s on 8 vCPUs (AMD EPYC).", "r²SCAN+rVV10 relaxations and elastic bands of a clean wall in our DFT code, with starts or steps proposed by the learned potential PET-MAD and a rough term for long-range fields (108 atoms): 1,569 s on 16 vCPUs (AMD EPYC).", "r²SCAN+rVV10 single points in our DFT code, with a search for lower electronic states, 3 runs (108 to 216 atoms): 423 to 3,901 s each on 16 vCPUs (AMD EPYC, Intel Xeon).", "r²SCAN+rVV10 relaxations and elastic bands of the clean wall in the defect's cell, in our DFT code, with starts or steps proposed by the learned potential PET-MAD (216 atoms): 3,221 s on 32 vCPUs (AMD EPYC).", "r²SCAN+rVV10 relaxations of the defect with the wall at one place, in our DFT code, with starts or steps proposed by the learned potential PET-MAD, 7 runs (215 atoms): 165 to 1,151 s each on 16 vCPUs (AMD EPYC, Intel Xeon).", "r²SCAN+rVV10 relaxations in our DFT code, where the defect's forms at the wall's places differed, from each other's, 2 runs (215 atoms): 373 to 685 s each on 16 vCPUs (AMD EPYC, Intel Xeon).", "a search by the learned potential PET-MAD for forms of the defect with one anion moved far, and r²SCAN+rVV10 relaxations in our DFT code of any low ones, 6 runs (215 atoms): 191 to 504 s each on 16 vCPUs (AMD EPYC, Intel Xeon).", "r²SCAN+rVV10 elastic bands of one step of the wall, in our DFT code, with starts or steps proposed by the learned potential PET-MAD, 3 runs (215 atoms): 2,743 to 3,587 s each on 16 vCPUs (AMD EPYC, Intel Xeon).", "r²SCAN+rVV10 elastic band in our DFT code, repeated with more images, with starts or steps proposed by the learned potential PET-MAD, 2 runs (215 atoms): 1,962 to 3,817 s each on 16 vCPUs (Intel Xeon).", "r²SCAN relaxation of the unit cell in our DFT code, with starts or steps proposed by the learned potential PET-MAD, and its Berry phases (12 atoms): 61 s on 8 vCPUs (AMD EPYC).", "r²SCAN single points in our DFT code, with a search for lower electronic states, 2 runs (215 to 216 atoms): 948 to 3,249 s each on 16 vCPUs (AMD EPYC, Intel Xeon).", "PBEsol relaxation of the unit cell in our DFT code, with starts or steps proposed by the learned potential PET-MAD, and its Berry phases (12 atoms): 62 s on 8 vCPUs (AMD EPYC).", "PBEsol single points in our DFT code, with a search for lower electronic states, 2 runs (215 to 216 atoms): 627 to 1,153 s each on 16 vCPUs (AMD EPYC).", "LDA relaxation of the unit cell in our DFT code, with starts or steps proposed by the learned potential PET-MAD, and its Berry phases (12 atoms): 55 s on 8 vCPUs (AMD EPYC).", "LDA single points in our DFT code, with a search for lower electronic states, 2 runs (215 to 216 atoms): 319 to 623 s each on 16 vCPUs (Intel Xeon).", "HSE06 relaxation of the unit cell in our DFT code, with starts or steps proposed by the learned potential PET-MAD (12 atoms): 60 s on 8 vCPUs (AMD EPYC).", "HSE06 single points in our DFT code, with a search for lower electronic states (216 atoms): 140 s on one H100.", "HSE06 single points in our DFT code, with a search for lower electronic states (215 atoms): 11,236 s on 32 vCPUs (AMD EPYC)."]}